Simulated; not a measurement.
{"formula": "Co3O4", "space_group": "Fd-3m", "property": "relaxed structure and ground state", "method": {"name": "optB86b-vdW", "program": "VASP 6.6.1", "in_general": "The crystal is relaxed with density functional theory in VASP, a plane-wave PAW code, using optB86b-vdW, a nonlocal van der Waals functional, with spin. DFT starts from a learned potential's guess (PET-MAD or PET-OMat) where that lies near the starting structure, and from the starting structure too where the guess goes far. A few collinear magnetic orders are tried wherever a moment survives, and the relaxation keeps the starting symmetry unless such an order lowers it. All this is at 0 K, for perfectly ordered crystals, without zero-point energy, spin–orbit coupling or a Hubbard U. VASP gives the energies, forces and stresses, and our own optimiser moves the atoms and the cell, with the stress corrected for the finite cutoff.", "caveats": ["This functional's exchange is a GGA's, which makes a magnetic insulator's gap far too narrow, or closes it. In our test rev-vdW-DF2 gave NiCl₂ 1.0 eV, where HSE06 gave 4.2."]}, "notes": ["This functional's exchange is a GGA's, which makes a magnetic insulator's gap far too narrow, or closes it. In our test rev-vdW-DF2 gave NiCl₂ 1.0 eV, where HSE06 gave 4.2."], "values": {"volume_Å3_per_atom": 9.31, "density_g_per_cm3": 6.13, "formation_energy_eV_per_atom": -1.182, "band_gap_eV": 0.3, "least_direct_gap_eV": 0.3, "magnetic_order": "antiferromagnetic", "net_spin_moment_μB_per_formula_unit": 0.0, "largest_atomic_spin_moment_μB": 2.1}, "structure": {"origin_choice": 2, "cell": {"a": 8.05}, "sites": [["Co", "8a", 0.125, 0.125, 0.125], ["Co", "16d", 0.5, 0.5, 0.5], ["O", "32e", 0.2626, 0.2626, 0.2626]], "relaxed_in": "optB86b-vdW", "starting_structure": "a measured one from the Crystallography Open Database", "before_relaxation": {"space_group": "Fd-3m", "origin_choice": 2, "cell": {"a": 8.082}, "sites": [["Co", "8a", 0.125, 0.125, 0.125], ["Co", "16d", 0.5, 0.5, 0.5], ["O", "32e", 0.2627, 0.2627, 0.2627]]}}, "measured": ["Measured at 301 K: a = 8.082 Å (Physics and Chemistry of Minerals 17, 168, 1990; COD 9005887). The relaxed volume is 1.2% smaller. In the measured cell, the relaxed fractional coordinates put every atom within 0.01 Å of its measured place."], "notes_on_the_results": {"notes": ["Relaxed Co₃O₄: space group Fd-3m, 14 atoms in the primitive cell, 9.31 Å³ per atom, 6.13 g/cm³", "Neighbours: Co1 has 4 O at 1.92 Å [CoO₄ tetrahedron]. Co2 has 6 O at 1.92 Å [CoO₆ octahedron, angles 84 to 96°]. O has 4 Co at 1.92 Å. The shortest Co–Co distance is 2.85 Å.", "Formation energy: −1.182 eV per atom, from ferromagnetic hcp Co (space group P6_3/mmc) and O₂ molecules.", "Magnetism: antiferromagnetic, with no net moment. Spins are opposed in all of the Co1–Co1 pairs at 3.49 Å. The spins form alternating (100) layers, 2.0 Å apart. The moments within atomic spheres, whose radii are about 0.4 of each atom's shortest bond and so grow with it, are Co1 ±2.10, O ±0.05 μB.", "This is the lowest state found from 11 collinear starts. On the structure relaxed from parallel spins, rougher runs with fewer k-points give the states these energies in meV per magnetic atom, by the share of Co1–Co1 pairs that are opposed: this order (all at 3.49 Å), −33; 3/4 at 3.49 Å, −25; half at 3.49 Å, −16.0; parallel, 0. With the full k-points, and relaxed only where that promised a gain, this state lies 35 meV per magnetic atom below parallel spins. Relaxing this order promised next to no gain, so its structure is the one to which the parallel start relaxed. The list leaves out further states, from +3.3 up. The atoms that count as magnetic here are 1/3 of the Co.", "Band gap (optB86b-vdW): 0.30 eV, direct, at X."]}, "run_times": {"this_calculation": ["VASP, optB86b-vdW single point, 11 runs (14 atoms): from 36 s (4×4×4 k-mesh, light settings) to 61 min (5×5×5 k-mesh, spin-polarised, light settings) on 16 vCPUs, summing to 89 min.", "VASP, optB86b-vdW single point, 3 runs (28 atoms, 32 k-points, spin-polarised, light settings): 88 s to 3.2 min each on 32 vCPUs (AMD EPYC), summing to 7.9 min.", "The learned potential PET-OMat, finite-difference Hessian to precondition DFT's relaxation (14 atoms): 10 s on 4 vCPUs (AMD EPYC).", "VASP, optB86b-vdW relaxation (14 atoms, 4×4×4 k-mesh, spin-polarised, 4 steps): 7.1 min on 16 vCPUs (AMD EPYC).", "VASP, optB86b-vdW single point with band energies (14 atoms, 6×6×6 k-mesh, bands at 49 k-points, spin-polarised): 7.9 min on 16 vCPUs (Intel Xeon).", "Together these used 32 vCPU-hours."]}}